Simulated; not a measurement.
{"formula": "Ba3CrU2O9", "space_group": "Cm", "property": "relaxed structure and formation energy", "method": {"name": "r²SCAN+U (U = 1 eV on Cr and 1 eV on uranium)", "program": "dft", "known_error": "On oxides and halides of Ce and uranium in our tests, it missed measured formation enthalpies by 0.04 eV per atom on average."}, "notes": ["A learned potential took the relaxation's first steps, and DFT finished it. No distortion of lower symmetry was looked for, except any that an order of spins or orbitals brings, so the crystal may be unstable against one.", "The values with spin–orbit coupling rest on a further run, with no atom moved and the spins started along c. All the others leave it out.", "The hull is built from a list of measured and predicted phases of these elements, in the same method. Most of those were relaxed by a learned potential and then loosely by DFT, which in a few left the potential's cell as it was.", "The energies of the metals with a U, and of O₂, F₂ and Cl₂, each have a shift that is fitted to measured formation enthalpies.", "A label such as Ba1 counts that element's sites, in the structure's order.", "The formation energy is relative to bcc Ba, Cr's fitted energy, uranium's fitted energy and O₂'s fitted energy.", "Our list of phases has no other structure of this formula, so none was compared.", "The moments on uranium are the spins alone, without the orbital moment, which opposes the spin and is usually as large or larger. The real moments on uranium, and their order, may be quite different, or they may vanish.", "Uranium has no stable isotope, so this crystal is radioactive.", "The formation energy isn't corrected for spin–orbit coupling.", "In our tests on oxides, the gap in r²SCAN with a U missed measured ones by 0.5 eV on average, and was about as often too wide as too narrow.", "With spin–orbit coupling a gap in r²SCAN+U is usually too narrow, so it needn't be nearer the real one than the gap without.", "r²SCAN+U can choose the wrong magnetic order, or give one to a crystal that really has none.", "With a U, an order of the d orbitals can distort a crystal far more than it really does."], "caution": "Some of these results are doubtful; see the notes after them.", "values": {"formation_energy_eV_per_atom": -3.267, "energy_above_hull_meV_per_atom": 28, "band_gap_eV": 1.11, "gap_is_direct": false, "least_direct_gap_eV": 1.21, "density_g_per_cm3": 7.75, "volume_Å3_per_atom": 15.48, "magnetic_order": "ferrimagnetic", "kind_of_order_is_decided_in_this_method": true, "net_moment_μB_per_formula_unit": 0.0, "band_gap_with_spin_orbit_eV": 0.85, "dimensions_of_bonding": 3, "is_polar": true, "nearest_neighbours_Å": {"Cr–O": 1.99, "U–O": 2.14, "Ba–O": 2.94}, "neighbours": {"Ba1, Ba2 and Ba3": "12 O at 2.94 to 3.11 Å [BaO₁₂ cuboctahedron]", "Cr": "6 O (3 at 1.99 and 3 at 2.06 Å) [CrO₆ octahedron]", "U1": "6 O at 2.18 to 2.27 Å [UO₆ octahedron, angles 84 to 94°]", "U2": "6 O (3 at 2.14 and 3 at 2.15 Å) [UO₆ octahedron]", "O1 and O6": "2 U at 2.15 to 2.27 Å (178 to 179° apart) and 4 Ba at 3.00 to 3.11 Å", "O2, O3, O4 and O5": "1 Cr at 1.99 to 2.06 Å, 1 U at 2.14 to 2.19 Å and 4 Ba at 2.94 to 3.08 Å"}, "shortest_distances_of_other_pairs_Å": {"Ba–U": 3.51, "Ba–Cr": 3.65}, "lowest_mixture_of_other_formulas": [{"formula": "Ba2CrUO6", "space_group": "Fm-3m", "share_of_atoms": 0.667, "formation_energy_eV_per_atom": -3.224, "structure_is_from": "the Materials Project"}, {"formula": "BaUO3", "space_group": "Pnma", "share_of_atoms": 0.333, "formation_energy_eV_per_atom": -3.439, "structure_is_from": "the Materials Project"}], "energy_above_that_mixture_meV_per_atom": 28}, "structure": {"cell": {"a": 10.438, "b": 6, "c": 7.415, "beta": 90.19}, "sites": [["Ba", "2a", 0, 0, 0], ["Ba", "2a", 0.3313, 0, 0.3151], ["Ba", "2a", 0.6648, 0, 0.6605], ["Cr", "2a", 0.6652, 0, 0.1556], ["U", "2a", 0.3325, 0, 0.8419], ["U", "2a", 0.9988, 0, 0.4741], ["O", "2a", 0.1622, 0, 0.6507], ["O", "2a", 0.5079, 0, 0.0021], ["O", "2a", 0.8274, 0, 0.3143], ["O", "4b", 0.0849, 0.2573, 0.3154], ["O", "4b", 0.2421, 0.2639, 0.001], ["O", "4b", 0.4174, 0.2525, 0.6493]], "relaxed_in": "r²SCAN+U (U = 1 eV on Cr and 1 eV on uranium)", "before_relaxation": {"source": "a calculated one from the Alexandria database", "space_group": "P-3m1", "cell": {"a": 6.068, "c": 7.483}, "sites": [["Ba", "1a", 0, 0, 0], ["Ba", "2d", "1/3", "2/3", 0.3433], ["Cr", "1b", 0, 0, 0.5], ["U", "2d", "1/3", "2/3", 0.8198], ["O", "3e", 0.5, 0, 0], ["O", "6i", 0.1631, 0.8369, 0.6615]]}}, "notes_on_the_results": {"notes": ["The crystal's structure is within 0.1 Å of space group P3m1.", "The crystal's relaxation began in space group P-3m1 with 15 atoms in the primitive cell, and didn't keep that symmetry.", "Through their 12 O, Ba1 and Ba2 each share faces with 6 Ba, 3 Cr and 5 U, and corners with 12 Ba. Through its 12 O, Ba3 shares faces with 6 Ba, 2 Cr and 6 U, and corners with 12 Ba. Through its 6 O, Cr shares faces with 8 Ba, and corners with 6 U. Through its 6 O, each U shares faces with 8 Ba, and corners with 3 Cr and 3 U (U–O–U 178 to 179°).", "Against the structure on which the magnetic orders were first compared, the lowest one's relaxation shifts atoms by up to 0.06 Å.", "Occupations of the d and f shells' natural orbitals, out of 1 for each spin, with U = 1 eV on Cr and 1 eV on uranium: Cr, majority 0.98 × 3, 0.31 × 2 and minority 0.23 × 2, 0.09 × 3; U1, majority 0.98, 0.97, 0.14 × 2, 0.10, 0.06 × 2 and minority 0.11 × 2, 0.10, 0.06 × 2, 0.04, 0.00; U2, majority 1.00, 0.23 × 2, 0.22, 0.09 × 3 and minority 0.18, 0.17 × 2, 0.09 × 3, 0.00. These 5f orbitals are found without spin–orbit coupling, which would mix them, so the real states are combinations of them.", "The electrons with a U may settle in several states, and this is the lowest that a search found in this cell. The orbitals with a U have less symmetry than the starting structure, and the atoms were free to follow.", "The band gap is indirect, from the zone-boundary point k = (1, 0, 0) to a point near k = (0.17, 0.11, −0.47). Both edges of the gap belong to the spin of the negative moments. The least direct gap within one spin lies at a point near k = (0.87, 0, 0.41). Here k is in the reciprocal axes of the conventional cell."]}, "run_times": {"relaxation_and_ground_state": ["The learned potential PET-OMat, first guess at the structure, which DFT may not use (15 atoms): 9 s on 4 vCPUs (Intel Xeon).", "r²SCAN+U single point, 28 runs: from 38 s to 3.8 min (both of those: 15 atoms, 36 k-points, spin-polarised) on 4 vCPUs (Intel Xeon), summing to 29 min.", "r²SCAN+U single point, 36 runs (light settings): from 16 s (15 atoms, 90 k-points, spin-polarised) to 3.9 min (30 atoms, 64 k-points, spin-polarised) on 16 vCPUs (Intel Xeon), summing to 40 min.", "r²SCAN+U search for the lowest filling of the orbitals, 4 runs (15 atoms, spin-polarised, light settings): from 50 s (16 k-points) to 5.9 min (18 k-points) on 4 vCPUs (Intel Xeon), summing to 12 min.", "r²SCAN+U relaxation, 14 runs (spin-polarised): from 1.8 min (15 atoms, 90 k-points, 11 steps) to 24 min (15 atoms, 90 k-points, 14 steps) on 16 vCPUs, summing to 1.7 h.", "r²SCAN+U single point with band energies, 3 runs (15 atoms, 144 k-points, spin-polarised): from 79 s (bands at 91 k-points) to 1.9 min (bands at 47 k-points) on 16 vCPUs (Intel Xeon), summing to 4.6 min.", "r²SCAN+U single point with band energies (15 atoms, 36 k-points, bands at 18 k-points, spin-polarised): 80 s on 4 vCPUs (Intel Xeon).", "r²SCAN+U+SOC single point with band energies, 2 runs (15 atoms, 36 k-points): 3.5 min (bands at 18 k-points) and 39 min (with a search for the band edges over many further k-points) on 16 vCPUs (Intel Xeon).", "Together these used 53 vCPU-hours."]}}